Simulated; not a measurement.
{"formula": "Y6Cu11O24", "space_group": "P-1", "property": "refractive index and optical absorption", "method": {"name": "r²SCAN by independent particles, moved to HSE06's gap, without excitons, local fields, phonons or spin–orbit coupling", "program": "dft", "known_error": "Our tests don't cover a spectrum that fails its checks."}, "notes": ["HSE06 can hold up moments and open a false gap in a compound of more than divalent copper that is really a metal.", "Coordinates of k are in the reciprocal axes of the conventional cell.", "The remaining notes are on the crystal's structure and ground state.", "r²SCAN can choose the wrong magnetic order, or give one to a crystal that really has none."], "caution": "Some of these results are doubtful; see the notes after them.", "structure": {"cell": {"a": 6.263, "b": 8.087, "c": 9.902, "alpha": 113.96, "beta": 97.44, "gamma": 91.1}, "sites": [["Y", "2i", 0.0737, 0.7114, 0.1769], ["Y", "2i", 0.247, 0.6301, 0.5007], ["Y", "2i", 0.4247, 0.0381, 0.829], ["Cu", "1a", 0, 0, 0], ["Cu", "1e", 0.5, 0.5, 0], ["Cu", "1f", 0.5, 0, 0.5], ["Cu", "2i", 0.1585, 0.1629, 0.3397], ["Cu", "2i", 0.1614, 0.6704, 0.8383], ["Cu", "2i", 0.3299, 0.3359, 0.6657], ["Cu", "2i", 0.337, 0.3364, 0.1652], ["O", "2i", 0.0122, 0.3566, 0.3399], ["O", "2i", 0.0339, 0.003, 0.8174], ["O", "2i", 0.0409, 0.2931, 0.6188], ["O", "2i", 0.0642, 0.3844, 0.082], ["O", "2i", 0.2921, 0.0811, 0.0565], ["O", "2i", 0.3004, 0.9305, 0.5869], ["O", "2i", 0.3039, 0.32, 0.8421], ["O", "2i", 0.3113, 0.9662, 0.328], ["O", "2i", 0.3329, 0.7005, 0.0141], ["O", "2i", 0.3601, 0.3382, 0.4847], ["O", "2i", 0.3755, 0.5925, 0.2785], ["O", "2i", 0.3904, 0.7169, 0.7565]], "relaxed_in": "r²SCAN", "starting_structure": "a calculated one from the Materials Project"}, "values": {"refractive_index_at_589_nm": null, "onset_of_direct_absorption_at_1_per_μm_eV": null}, "ground_state": {"method": "r²SCAN", "program": "dft", "energy_above_hull_meV_per_atom": 28, "magnetic_order": "ferromagnetic", "kind_of_order_is_decided_in_this_method": false}, "notes_on_the_results": {"notes": ["The unshifted direct gap is under 0.15 eV. The dipoles grow as one over that gap, and a shift doesn't shrink them, so the absorption near the edge can be far too high. So none of the figures in these notes is given as a value.", "Optical spectrum by independent particles, in the DFT code with r²SCAN, without excitons, local fields, phonons or spin–orbit coupling. Every transition is moved up by 1.14 eV, which makes the least direct gap 1.26 eV, as in HSE06. The band gap in HSE06 is 1.17 eV, and without phonons nothing is absorbed between the two. The calculated cell is nearly 3 copies of a smaller one, whose bands it folds together, so the least direct gap here may be an indirect gap of that smaller cell.", "The transition across r²SCAN's least direct gap, at a point near k = (0.5, 0.13, −0.38) in this cell's folded zone, is weak: its Kane energy 2|p|²/m is 0.06 eV, as a mean over polarisations. The first one at that point whose mean Kane energy is 1 eV or more lies 2.59 eV higher. But absorption is strong just above that gap, from transitions at other k-points, so this one doesn't describe the edge, which is given no Kane energy.", "Averaged over polarisations, absorption reaches 1 per μm (10⁴ cm⁻¹) at 1.26 eV, which is 0.09 eV above the band gap of 1.17 eV, and 10 per μm at 1.26 eV. At 589 nm (2.10 eV) it is 11 per μm.", "Some polarisation reaches 1 per μm at 1.26 eV, and at 1.36 eV all of them do, a spread of 0.10 eV. The first polarisation lies at 8° from a and the last at 20° from c, 84° apart.", "Up to 8 eV, the mean ε₂, smoothed by 0.1 eV, has peaks of 7.6 at 1.4 eV and 7.8 at 3.9 eV.", "With the ions held, the mean permittivity is 8.50 in the static limit, for a long-wave index of 2.92 and a birefringence of 0.595. At 589 nm the mean refractive index is 2.54 (2.36 at 46° from b, 2.43 at 37° from a and 2.82 at 23° from c), with a birefringence of 0.462. That photon's energy lies above the direct gap, so the index there is the real part of a complex one, and can change fast with the wavelength. The mean index rises by 0.2982 from 656 to 486 nm, for an Abbe number of 5.2, which doesn't count, since the crystal absorbs at or near those wavelengths.", "Sunlight (AM1.5G) offers 41.2 mA/cm² above the band gap of 1.17 eV, of which a film 500 nm thick on a mirror, with no reflection at its front, absorbs 37.1 by direct transitions. With only the radiative loss of a perfect absorber with that gap, the film's efficiency would be 30.0%.", "The shift exceeds the gap that it corrects, so the strength of the absorption near the edge is uncertain. In a magnet one shift for all transitions is crude, and those within an ion's own shell, which colour many such crystals, are missing.", "The remaining notes are on the crystal's structure and ground state.", "The magnetic order is undecided, since the lowest states are too close to rank with confidence.", "The gap depends on the order: in r²SCAN and on the same k-points, another state, with opposed spins and no net moment, has a gap of 0.24 eV.", "Without a U, the gap in r²SCAN of a compound with moments on an open d shell can be several times too narrow."]}, "run_times": {"this_property": ["HSE06 single point with band energies (41 atoms, 16 k-points, bands at 7 k-points, spin-polarised): 2.0 min on 32 vCPUs (AMD EPYC).", "r²SCAN single point with independent-particle optics (41 atoms, 210 k-points, 105-point k-mesh for the optics, 347 bands, k·p interpolation between the k-points, spin-polarised): 6.1 min on 16 vCPUs (AMD EPYC).", "r²SCAN single point with independent-particle optics (41 atoms, 210 k-points, 1 k-point for the optics, 76 empty bands, spin-polarised): 13 min on 16 vCPUs (AMD EPYC).", "Together these used 6.2 vCPU-hours."]}}